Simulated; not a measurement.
{"formula": "YCuSn2", "space_group": "P4/nmm", "property": "optical response and colour of a metal", "method": {"name": "r²SCAN", "program": "dft", "known_error": "In our tests on 21 metals, its reflectance near 633 nm missed the measured one by 4 percentage points in the median, but by 19 to 28 in copper, TiN and AuAl₂, and in an earlier test by 38 in VN."}, "notes": ["The spectrum is that of independent particles, without local fields or spin–orbit coupling. The free electrons' damping isn't calculated, but taken as 0.1 eV. The transitions between bands are smeared by 0.1 eV, and their lifetimes, which would smooth peaks and dips, are left out.", "A reflectance is a flat surface's at normal incidence, and the colour is that of its mirror reflection in daylight. They and ε are means over polarisations. The film is free-standing and has that mean ε, and the sunlight is AM1.5G. The sphere is far smaller than the wavelength, and a value for a range is a mean over photon energy. The dip is the lowest clear local minimum from 390 to 750 nm, and its place is only rough.", "r²SCAN puts the filled d bands of Cu too high, so any transitions from them begin too low, in a true metal by some tenths of an eV.", "The lowest plasmon is taken as the first energy at which ε₁ rises through zero with an ε₂ under 2, or under 5 if that zero is sharp. The strongest peak of energy loss can lie far higher. Over 8 eV ε₁ often grazes zero, so the plasmon can be many eV wide, and another zero could have counted. Its energy hasn't been tested against measurement.", "The remaining notes are on the crystal's structure and ground state.", "r²SCAN puts grey tin, the reference for Sn, about 0.1 eV per atom too far below white tin, the metal (against the real difference in Mehl et al., arXiv:2010.07168). So a metal's formation energy can be about 0.1 eV too high for each Sn atom, as our fit to measured intermetallics also finds, with a wide scatter. That changes its energy above the hull only where elemental Sn is a competing phase."], "structure": {"origin_choice": 2, "cell": {"a": 4.351, "c": 9.475}, "sites": [["Y", "2c", 0.25, 0.25, 0.236], ["Cu", "2a", 0.75, 0.25, 0], ["Sn", "2b", 0.75, 0.25, 0.5], ["Sn", "2c", 0.25, 0.25, 0.8413]], "relaxed_in": "r²SCAN", "starting_structure": "a calculated one from the Alexandria database"}, "values": {"unscreened_plasma_energy_of_free_electrons_eV": 4.94, "least_unscreened_plasma_energy_over_polarisations_eV": 2.98, "polarisation_of_plasmon_and_onset": "across c", "lowest_plasmon_eV": 14.08, "interband_onset_eV": null, "reflectance_percent": {"450 nm": 48, "550 nm": 45, "633 nm": 63, "650 nm": 66}, "permittivity_at_633_nm": {"ε1": -7.7, "ε2": 9.4}, "dip_in_reflectance": {"wavelength_nm": 520, "reflectance_percent": 42}, "interband_ε2": {"0.5 eV": 77, "0.75 eV": 50, "1 eV": 47, "1.25 eV": 33, "1.5 eV": 20, "2 eV": 8.9, "3 eV": 14, "5 eV": 7.3}, "plasmonic_quality_−ε1/ε2_at_633_nm": 0.82, "colour_CIELAB": {"L*": 75, "a*": 13, "b*": 2, "C*": 13}, "sunlight_absorbed_by_an_opaque_piece_percent": 34, "daylight_through_a_10_nm_film_percent": 40, "width_of_hyperbolic_range_eV": 0.0, "absorption_of_a_small_sphere_in_water_um2_per_um3": {"400 to 700 nm": 20, "700 to 1350 nm": 3.8}, "mean_interband_ε2_from_800_to_2500_nm": 42}, "ground_state": {"method": "r²SCAN", "program": "dft", "energy_above_hull_meV_per_atom": 32, "magnetic_order": "none"}, "notes_on_the_results": {"notes": ["The free electrons' plasma energy is 4.94 eV (5.7 across c and 3.0 along c). The plasmon is given for light polarised across c, where the crystal conducts best. That polarisation's ε₁ first rises through zero at 2.59 eV, but with an ε₂ of 13 that is too damped to count as a plasmon. The lowest zero that is sharp, or has little loss, is the plasmon at 14.08 eV.", "Up to 8 eV, the mean ε₂ of the transitions between bands has a local peak of 14 at 2.8 eV. For light polarised across c, the ε₂ of the transitions between bands is already over 1 at 0.3 eV, the lowest energy that is looked at, so no onset is given. A clear window, in which it stays under 1 just above the plasmon, is looked for only where the plasmon lies under 5 eV.", "At 633 nm, by axis, ε is −6.4 + 10i across c and −10 + 8.1i along c. Depending on the polarisation, it reflects 59% across c and 71% along c, a contrast of 12 points.", "Between 0.5 and 5 eV, a small sphere of it in water absorbs with its most prominent peak at 2.18 eV, where its cross-section for each volume is 26 μm² per μm³ and ε is −3.4 + 6.2i for the polarisation that absorbs most. By 5 eV that cross-section has risen further, to 73. The sphere's plasmon needs ε₁ near −3.5 and a small ε₂.", "From 2.31 eV to 2.58 eV, ε₁ is negative for one polarisation and positive for another, and that is the widest of several such stretches. But to count as hyperbolic it has to be larger in size than ε₂ in both, and no such range is 0.05 eV wide. Within that stretch it comes nearest at 2.32 eV, where ε is −0.74 + 12i across c and 0.54 + 6.4i along c."]}, "run_times": {"this_property": ["r²SCAN single point with independent-particle optics (8 atoms, 384 k-points, 192-point k-mesh for the optics, 121 bands, k·p interpolation between the k-points): 75 s on 4 vCPUs (AMD EPYC)."]}}